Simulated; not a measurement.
{"formula": "CuV4O11", "space_group": "Cm", "property": "effective masses", "method": {"name": "r²SCAN without spin–orbit coupling or phonons, as the bare bands' conductivity masses, averaged over each edge's carriers at 300 K", "program": "The DFT code and BoltzTraP2 26.3.1"}, "notes": ["A carrier's mass is the harmonic mean over directions.", "The distance to the next band is the least at one k-point, among the states within 0.1 eV of the edge.", "A density-of-states mass is that of one band with both spins which would hold as many carriers.", "The moments are held in their order, which a real crystal may have lost at 300 K. Another order, even of nearly the same energy, can halve or double a heavy mass.", "Values are capped at 50 mₑ. A heavier mass is only rough, and the interpolation's noise can make it far too light.", "Coordinates of k are in the reciprocal axes of the conventional cell.", "The remaining notes are on the crystal's structure and ground state.", "r²SCAN can choose the wrong magnetic order, or give one to a crystal that really has none."], "caution": "Some of these results are doubtful; see the notes after them.", "values": {"electron_mass_mₑ": 7.7, "electron_masses_by_direction_mₑ": {"at 3° from c": 5.1, "at 3° from the normal to the bc plane": 9.3, "along b": 12}, "electron_density_of_states_mass_mₑ": 4.1, "effective_density_of_conduction_states_at_300_K_per_cm3": 2.1e+20, "conduction_bottom_at": "zone-boundary point k = (1, 0, 0)", "distance_to_the_next_conduction_band_of_its_spin_eV": 0.03, "distance_to_the_conduction_bottom_of_the_other_spin_eV": 0.11, "hole_mass_mₑ": 8.7, "hole_masses_by_direction_mₑ": {"along b": 3.5, "at 32° from the normal to the bc plane": 18, "at 32° from c": "over 50"}, "hole_density_of_states_mass_mₑ": 6.4, "effective_density_of_valence_states_at_300_K_per_cm3": 4e+20, "valence_top_at": "zone-boundary point k = (1, 0, −0.5)", "distance_to_the_next_valence_band_of_its_spin_eV": 0.5, "distance_to_the_valence_top_of_the_other_spin_eV": 0.26}, "structure": {"cell": {"a": 15.098, "b": 3.519, "c": 7.192, "beta": 105.97}, "sites": [["Cu", "2a", 0, 0, 0], ["V", "2a", 0.1112, 0, 0.667], ["V", "2a", 0.3372, 0, 0.6905], ["V", "2a", 0.6725, 0, 0.3565], ["V", "2a", 0.8771, 0, 0.3373], ["O", "2a", 0.0049, 0, 0.5219], ["O", "2a", 0.0957, 0, 0.8857], ["O", "2a", 0.1893, 0, 0.4346], ["O", "2a", 0.2622, 0, 0.8146], ["O", "2a", 0.3767, 0, 0.4111], ["O", "2a", 0.4421, 0, 0.8529], ["O", "2a", 0.5734, 0, 0.1948], ["O", "2a", 0.6391, 0, 0.6125], ["O", "2a", 0.7537, 0, 0.2233], ["O", "2a", 0.828, 0, 0.601], ["O", "2a", 0.9155, 0, 0.147]], "relaxed_in": "r²SCAN", "starting_structure": "a calculated one from the Materials Project"}, "ground_state": {"method": "r²SCAN", "program": "dft", "energy_above_hull_meV_per_atom": 33, "magnetic_order": "ferromagnetic", "kind_of_order_is_decided_in_this_method": false}, "notes_on_the_results": {"notes": ["Holes, whose edge lies at the zone-boundary point k = (1, 0, −0.5): 3.53 mₑ along b, 18.2 at 32° from the normal to the bc plane and 140 at 32° from c, with a harmonic mean of 8.69. Their density-of-states mass, that of one band with both spins which would hold as many carriers as all their valleys do, is 6.37 mₑ. At the edge's own wavevector, the next band of its spin lies 0.55 eV lower. Among the states within 0.1 eV of the edge, that vertical distance falls to about 0.50 eV. The other spin's edge lies about 0.26 eV lower.", "HSE06 puts the conduction bottom at zone-boundary point k = (1, 0, −0.5), so the electrons' masses may differ from these.", "HSE06 puts the valence top at zone-boundary point k = (0.5, 0.5, −0.5), so the holes' masses may differ from these.", "The gap of these bands, 1.05 eV, is well under HSE06's, 2.48, but HSE06 can overstate the gaps of such compounds, so either may be the nearer.", "The remaining notes are on the crystal's structure and ground state.", "The magnetic order is undecided, since the lowest states are too close to rank with confidence.", "Without a U, the gap in r²SCAN of a compound with moments on an open d shell can be several times too narrow."], "on_the_method": {"known_error": "We have no test on magnets or on bands as narrow as its electrons' and holes', whose masses depend strongly on the functional, and whose real carriers often hop as small polarons."}}, "run_times": {"this_property": ["r²SCAN single point with band energies, 5 runs (16 atoms, 288 k-points, spin-polarised): from 58 s (bands at 320 k-points) to 92 s (bands at 296 k-points) on 16 vCPUs (AMD EPYC), summing to 6.1 min.", "BoltzTraP2, band interpolation and Boltzmann transport (16 atoms, 7 bands, 459 irreducible k-points): 10 s on 4 vCPUs (AMD EPYC).", "Together these used 98 vCPU-minutes."]}}